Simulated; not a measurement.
{"material": "amorphous Hf₅₆Ta₃₄Ba₁₀ oxide", "nominal_atomic_percent": {"Ba": 3.26, "Hf": 18.24, "O": 67.43, "Ta": 11.07}, "how_its_cells_were_made": "The learned potential PET-MAD-S 1.6 cooled 6 melts of about 100 atoms (starting temperature 4400 to 4500 K) at 97 to 99 K/ps, with its pressure corrected to DFT's, to 45% of their starting temperature, and then to 300 K in a few ps. VASP, in r²SCAN+rVV10 without spin, then relaxed each glass's atoms and volume at 0 K. Springs kept the hot anions from pairing. So fast a quench leaves more disorder than a real glass has, and the composition may really crystallise or unmix.", "cell": "Number 5 of 6. One cell's values scatter about the glass's.", "atoms_in_the_cell": {"Ba": 3, "Hf": 18, "O": 69, "Ta": 12}, "structure": {"method": "A learned potential's quench, last relaxed in r²SCAN+rVV10 by our DFT code.", "cubic_cell_side_angstrom": 11.081, "positions_angstrom": {"Ba": [[9.44, 8.79, 0.58], [1.08, 2.1, 0.35], [6.13, 2.9, 3.7]], "Hf": [[4.33, 6.0, 3.21], [7.68, 10.25, 8.59], [7.75, 10.62, 3.85], [6.29, 8.07, 5.89], [4.26, 0.54, 0.85], [7.23, 2.98, 8.47], [0.19, 3.34, 7.75], [5.11, 7.81, 10.81], [10.39, 7.32, 8.38], [2.56, 9.03, 6.8], [8.71, 1.77, 6.12], [1.5, 8.64, 3.15], [5.42, 0.28, 6.3], [7.37, 6.74, 9.22], [5.62, 4.2, 0.14], [8.06, 5.26, 6.46], [2.92, 3.51, 5.52], [3.31, 0.35, 3.92]], "O": [[7.93, 0.21, 10.38], [4.4, 0.94, 7.93], [1.04, 8.58, 1.2], [3.13, 7.44, 10.77], [6.88, 8.68, 9.83], [5.39, 3.31, 9.26], [7.63, 3.14, 10.4], [0.94, 4.27, 9.42], [0.76, 7.18, 9.92], [5.48, 7.46, 4.04], [9.24, 2.95, 7.81], [10.8, 1.93, 6.1], [5.15, 0.09, 2.73], [2.89, 5.79, 8.47], [2.73, 9.22, 8.79], [0.18, 1.5, 8.88], [2.86, 5.84, 5.85], [7.48, 4.96, 8.38], [6.96, 1.07, 7.77], [4.98, 7.41, 1.69], [1.23, 7.4, 7.5], [7.28, 3.39, 6.32], [1.41, 5.03, 0.87], [0.11, 6.26, 4.2], [7.08, 0.87, 5.19], [4.3, 7.86, 6.59], [7.25, 9.24, 2.4], [8.12, 8.84, 4.98], [7.71, 3.52, 1.79], [1.98, 1.75, 4.81], [0.91, 10.37, 6.94], [10.37, 7.81, 6.17], [3.4, 1.82, 10.34], [5.24, 6.79, 8.79], [6.37, 6.08, 10.93], [3.72, 4.72, 10.7], [10.99, 1.91, 2.92], [4.35, 4.47, 4.45], [10.25, 5.54, 7.25], [7.97, 0.91, 2.35], [5.1, 4.68, 1.97], [4.27, 3.96, 7.11], [2.19, 2.62, 7.51], [5.12, 9.67, 0.68], [6.08, 5.97, 6.22], [10.28, 4.69, 2.33], [6.33, 9.67, 7.21], [1.26, 10.57, 3.86], [9.62, 2.12, 0.78], [1.93, 4.0, 3.54], [9.5, 9.21, 8.66], [7.91, 7.28, 7.29], [3.59, 10.42, 5.82], [5.86, 9.81, 4.63], [0.3, 10.05, 9.99], [1.01, 4.32, 6.1], [9.21, 6.79, 9.9], [2.7, 10.48, 0.17], [9.19, 0.15, 7.44], [8.45, 6.08, 4.63], [1.73, 8.06, 5.13], [3.39, 9.4, 3.09], [2.41, 6.68, 2.86], [8.91, 2.92, 4.35], [10.35, 8.57, 3.17], [5.79, 1.98, 0.71], [4.42, 1.68, 5.13], [9.54, 0.16, 4.65], [2.98, 1.29, 2.14]], "Ta": [[0.98, 6.3, 5.99], [3.75, 2.47, 8.62], [1.88, 9.01, 10.51], [5.36, 9.09, 2.7], [0.24, 0.99, 4.49], [7.76, 1.64, 0.53], [10.86, 10.86, 8.3], [9.36, 3.1, 2.53], [1.04, 5.27, 2.69], [9.51, 7.64, 4.57], [2.09, 5.65, 10.17], [4.36, 5.96, 7.26]]}}, "density": {"method": "The volume that VASP's r²SCAN+rVV10 gave after the learned potential's quench.", "known_error": "It was 4% from the measured density (root mean square) in 45 oxide glasses and dense films.", "g_per_cm3": 8.42}, "thermal_conductivity": {"method": "Calculated by the harmonic theory of Allen and Feldman, in r²SCAN+rVV10 without spin, by our plane-wave PAW DFT code. That relaxed the cell's atoms again at its volume, to 0.003 eV/Å, and found its force constants by perturbation theory, at 500 eV and Γ. They were interpolated to 4×4×4 wavevectors, with the long-ranged forces of the Born charges. A mode's diffusivity sums its couplings to the others by the heat flux, and we gave that sum's delta function a Gaussian's standard deviation of 1.1 meV, which is four spacings of the lower half of the modes. The modes have Bose–Einstein statistics, and the structure is frozen at every temperature. Anharmonicity, the long free paths of sound waves, any electrons' heat and a film's interfaces are left out.", "known_error": "It usually reads low, and it failed its check on films. For about 55 bulk oxide glasses at room temperature, it gave a median 0.8 of the measured value, and 0.65 to 1.1 for eight in ten. About a quarter of those were measured as diffusivities, which we multiplied by our own heat capacities. For 19 oxide and nitride films the median was 0.8 too, but that range was 0.5 to 1.6, and it predicted the changes between one laboratory's films no better than assuming none. In–Zn and In–Ga–Zn oxides read 0.45 to 0.75, and no oxide of Hf or Zr could be checked. Other temperatures are nearly unchecked, and the cold values can be much lower still, as Si₃N₄'s was at 100 K.", "at_300_k_w_per_m_k": 0.792, "along_x_y_and_z_at_300_k_w_per_m_k": [0.826, 0.742, 0.806], "by_temperature_w_per_m_k": {"100 K": 0.402, "150 K": 0.549, "200 K": 0.657, "250 K": 0.735, "300 K": 0.792, "400 K": 0.863, "500 K": 0.903, "600 K": 0.928}}, "dielectric_response": {"method": "Perturbation theory in r²SCAN+rVV10 by our DFT code, on a shifted 2×2×2 mesh, with the ions' part from the harmonic modes at Γ. One soft mode can dominate that part in a cell.", "known_error": "These weren't themselves checked against measurements. In 356 oxide cells both constants were a median 2% above those of a method in VASP, whose static constant erred by about 25% against measured oxides. That one was 1.6 to 1.8 times too high for five of nine films with much La or Zr, and only 0.4 to 0.6 of the four highest measured constants, those of Nb₂O₅, SrTa₂O₆, LaLuO₃ and a bismuth borate.", "electronic_dielectric_constant": 4.27, "static_dielectric_constant": 21.1, "mean_born_charges_e": {"Ba": 2.9, "Hf": 5.23, "O": -2.5, "Ta": 5.78}}, "run_times": ["r²SCAN+rVV10 relaxation, perturbation theory with a field and Allen–Feldman sums in our DFT code (102 atoms): 781 s on 16 vCPUs (AMD EPYC)."]}